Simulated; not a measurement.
{"formula": "Sr2NiGe3", "space_group": "Fmmm", "property": "plasma frequency and Fermi velocity", "method": {"name": "r²SCAN", "program": "The DFT code and BoltzTraP2 26.3.1", "known_error": "In our tests on 28 metals, its plasma frequencies missed the measured ones by 13% in the median and were mostly too high, most of all in the magnets Fe and FeSn, at 1.7 and 2.6 times the measured."}, "notes": ["BoltzTraP2 interpolated the bands from 6503 irreducible k-points. The sums over the Fermi surface are at 300 K, without spin–orbit coupling. The plasma frequency is Drude's, unscreened. All electrons are taken to have one mean free path λ, which isn't calculated. Correlations that make electrons heavier are left out."], "structure": {"cell": {"a": 8.353, "b": 9.343, "c": 14.495}, "sites": [["Sr", "8f", 0.25, 0.25, 0.25], ["Sr", "8h", 0, 0.2463, 0], ["Ni", "8i", 0, 0, 0.3327], ["Ge", "8i", 0, 0, 0.174], ["Ge", "16n", 0.2376, 0, 0.4129]], "relaxed_in": "r²SCAN", "starting_structure": "a calculated one from the Alexandria database"}, "values": {"plasma_frequency_eV": 3.15, "rms_fermi_velocity_1e5_m_per_s": 4.65, "resistivity_times_mean_free_path_1e-16_ohm_m2": 24.4, "lowest_plasma_frequency_eV": 1.89, "highest_plasma_frequency_eV": 3.8, "resistivity_times_mean_free_path_along_best_axis_1e-16_ohm_m2": 17.5, "resistivity_times_mean_free_path_along_worst_axis_1e-16_ohm_m2": 51.8}, "ground_state": {"method": "r²SCAN", "program": "dft", "energy_above_hull_meV_per_atom": 0, "magnetic_order": "none"}, "notes_on_the_results": {"notes": ["The plasma frequency is 3.80 eV along c, 3.44 along a and 1.89 along b, with a root mean square of 3.15. On their own k-mesh, these sums have 0.41 states per eV and atom at the Fermi level.", "The resistivity times λ is 17.5 × 10⁻¹⁶ Ω m² along c, 21.5 along a and 51.8 along b, with a harmonic mean of 24.4."]}, "run_times": {"this_property": ["r²SCAN single point with band energies, 15 runs (12 atoms, 189 k-points): from 11 s (bands at 62 k-points) to 88 s (bands at 1,626 k-points) on 16 vCPUs (AMD EPYC), summing to 11 min.", "BoltzTraP2, band interpolation and Boltzmann transport, 5 runs (12 atoms, 5 bands): from 2 s (62 irreducible k-points) to 29 s (2,293 irreducible k-points) on 4 vCPUs (AMD EPYC), summing to 46 s.", "BoltzTraP2, band interpolation and Boltzmann transport (12 atoms, 5 bands, 6,503 irreducible k-points): 2.4 min on 32 vCPUs (AMD EPYC).", "Together these used 4.4 vCPU-hours."]}}